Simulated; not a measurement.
{"formula": "Ag3AuIn2", "space_group": "Cmmm", "property": "orbital make-up of the electronic states", "method": {"name": "r²SCAN, with Löwdin's projections of the states", "program": "our DFT code", "known_error": "In our tests on 61 crystals, our DFT code and VASP agreed within 0.05 eV on a centre and 1 point on a share nine times in ten, but another choice of orbitals often changes a share by 10 to 60% of itself, and typically moves a centre by 0.1 eV, or by 0.3 for an early metal's d and 0.7 for a metal's p."}, "notes": ["Our DFT code projects the states on free atoms' orbitals, made orthogonal by Löwdin's method, and our own script averages over energy, so counts and shares are approximate.", "A shell's centre is the mean energy of the middle 80% of its filled states, over all its element's atoms, and its marks are the means around their 10% and 90% points. Its count includes its share of the bonds, so a formally empty shell has one too.", "Energies are from the Fermi level, and states are counted down to −12 eV, or −17 for In 5s and In 5p. A shell may have gaps between its marks, so its centre is a mean and needn't be a level. Weight in a distant band can pull a mark far out, and the centre too.", "Densities of states are of both spins, and are converged to about 5%, except beside narrow peaks and in dips. Those at the Fermi level are averaged over about 0.1 eV, so beside a steep edge they take in its tail.", "The rest of the states lies in shells that aren't named, such as most elements' outer s, or in no orbital, as between the atoms. Most metals' empty p shells aren't projected on, so their neighbours' counts and shares take in part of that weight.", "These states are calculated without spin–orbit coupling, which would split Au 5d and In 5p."], "structure": {"cell": {"a": 4.166, "b": 12.746, "c": 4.292}, "sites": [["Ag", "2a", 0, 0, 0], ["Ag", "4i", 0, 0.3327, 0], ["Au", "2c", 0.5, 0, 0.5], ["In", "4j", 0, 0.1582, 0.5]], "relaxed_in": "r²SCAN", "starting_structure": "a calculated one from the Alexandria database"}, "values": {"filled_shells": {"Ag 4d": {"electrons_per_atom": 9.8, "centre_eV": -5.15, "lower_mark_eV": -6.2, "upper_mark_eV": -3.9}, "Au 5d": {"electrons_per_atom": 9.7, "centre_eV": -4.81, "lower_mark_eV": -6.2, "upper_mark_eV": -3.5}, "In 5s": {"electrons_per_atom": 1.3, "centre_eV": -5.87, "lower_mark_eV": -8.8, "upper_mark_eV": -1.2}, "In 5p": {"electrons_per_atom": 2.4, "centre_eV": -3.67, "lower_mark_eV": -7.3, "upper_mark_eV": -0.6}}, "states_at_the_fermi_level_per_eV_per_atom": 0.3, "mean_states_per_eV_per_atom_in_ranges_from_the_fermi_level": {"−1.5 to 0 eV": 0.3, "−0.3 to 0 eV": 0.29, "0 to 0.3 eV": 0.3, "0 to 1.5 eV": 0.3}, "shares_at_the_fermi_level_percent": {"In 5p": 48, "In 5s": 14, "Ag 4d": 9, "Au 5d": 4, "the rest": 25}, "states_at_the_fermi_level_per_eV_per_atom_of_its_element": {"Ag 4d": 0.052, "Au 5d": 0.075, "In 5s": 0.13, "In 5p": 0.43}}, "ground_state": {"method": "r²SCAN", "program": "our DFT code", "energy_above_hull_meV_per_atom": 82, "magnetic_order": "none"}, "notes_on_the_results": {"notes": ["Within 1.5 eV of the Fermi level the density of states, per eV and atom and averaged over about 0.1 eV, is highest (0.32) at the lower end of that range. Within 1.5 eV of the Fermi level it is lowest (0.28) at −1.05 eV."]}, "run_times": {"this_property": ["Our DFT code, r²SCAN single point with density of states (6 atoms, 648 k-points, 4,335-point k-mesh for the density of states): 23 s on 16 vCPUs (AMD EPYC)."]}}